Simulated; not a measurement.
{"material": "amorphous Zr₆₁Ti₂₁Y₁₈ oxide", "family": "amorphous high-κ oxides", "design": {"base": "Zr", "second": "Ti", "second_percent": 21, "third": "Y", "third_percent": 18, "fourth": null, "fourth_percent": 0, "nitrogen": 0}, "nominal_atomic_percent": {"O": 65.64, "Ti": 7.22, "Y": 6.19, "Zr": 20.96}, "method": "One cell of this glass, which learned potentials quenched from the melt and DFT then relaxed. One cell's values scatter about the glass's. Springs kept the hot anions from pairing. So fast a quench leaves more disorder than a real glass has, and the composition may really crystallise or unmix. VASP then calculated the cells in r²SCAN+rVV10 at one k-point, without spin. A cell counts as relaxed if no force is over 0.15 eV/Å. A learned potential proposes how the ions follow a strain or a field, and directions in which it slides are pinned. That can leave one cell's modulus a fifth too high. The moduli are Voigt's averages, an upper bound. Neighbours are counted within 1.32 times the cation's usual distance to its three nearest anions, and their means are over the cations. The mean bond length averages each kind of bond's median. The formation energy is from the elements' crystals and molecules, whose runs had their own cutoff and k-meshes, with no correction. The electrons' responses are plain r²SCAN's. The spectrum is of independent electrons on a finer mesh, with the empty bands raised by HSE06's shift. Tauc's line is fitted where α is 30,000 to 200,000 per cm, and no gap is given where it ends well below the cells' lowest transitions. The index is at 633 nm, from ε∞ in a finite field, with that spectrum's dispersion.", "check_against_measurements": {"summary": "Against measurements on dense films and bulk glasses of oxides and oxynitrides, this method's mean error, and its root-mean-square error in a change, were: density 1% low and 5% (45 cases); Young's modulus 18% low and 21% (29 cases); index 1% high and 3% (34 cases); dielectric constant κ 3% low and 37% (76 cases); Tauc gap 13% low and 23% (31 cases, and 1 with no value). Over amorphous materials of all sorts, they were 1% high and 2% for 50 bond lengths, and 1% high and 13% for 53 coordination numbers. No formation energy or thermal conductivity was compared.", "properties": {"density": {"bar": "met", "least_change_taken_as_resolved": "12%"}, "Young's modulus": {"bar": "missed, with an error in a change of 21% (23% among films), against a bar of 11% and 64% for predicting no change", "least_change_taken_as_resolved": "26%"}, "refractive index": {"bar": "missed, with an error in a change of 4.1% among films, against a bar of 3.5% and 19% for predicting no change", "least_change_taken_as_resolved": "7%"}, "dielectric constant κ": {"bar": "missed, with an error in a change of 37% (45% among films), against a bar of 15% and 90% for predicting no change", "least_change_taken_as_resolved": "57%"}, "Tauc gap": {"bar": "missed, with an error in a change of 23%, against a bar of 9% and 39% for predicting no change", "least_change_taken_as_resolved": "26%"}, "mean bond length": {"bar": "missed, with an error in a change of 2.7% among films, against a bar of 2% and 22% for predicting no change", "least_change_taken_as_resolved": "4%"}, "mean coordination number": {"bar": "missed, with an error in a change of 13% (15% among films), against a bar of 10% and 69% for predicting no change", "least_change_taken_as_resolved": "17%"}}}, "known_limit": "In the comparison with measurements, five of nine films with much La or Zr had a calculated κ of 1.6 to 1.8 times the measured one, though two of LaLuO₃ had a third too little. So a rise in κ that comes from adding either may not be real.", "atoms_in_the_cell": {"O": 65, "Ti": 7, "Y": 6, "Zr": 21}, "density_g_per_cm3": 5.224, "youngs_modulus_gpa": 120.138, "mean_coordination": 6.529, "mean_bond_length_angstrom": 2.143, "formation_energy_ev_per_atom": -3.636, "bulk_modulus_gpa": 131.573, "shear_modulus_gpa": 44.568, "failures": [], "structure_from_the_learned_potential": {"cubic_cell_side_angstrom": 10.673, "positions_angstrom": {"O": [[8.048, 9.789, 7.858], [4.622, 1.952, 3.224], [10.068, 3.53, 9.839], [5.546, 9.252, 6.7], [4.453, 6.437, 10.654], [6.27, 6.768, 8.547], [6.201, 3.735, 4.01], [0.725, 5.112, 4.385], [3.077, 4.113, 4.225], [8.592, 8.445, 10.05], [3.468, 7.448, 6.612], [5.187, 9.024, 0.265], [2.405, 2.724, 1.131], [1.63, 4.321, 6.872], [10.57, 3.081, 1.695], [4.865, 4.388, 9.276], [9.777, 2.853, 4.299], [7.473, 4.52, 8.624], [3.46, 10.522, 1.823], [10.416, 5.546, 1.37], [0.142, 8.246, 0.788], [9.688, 0.054, 3.728], [6.066, 6.73, 5.36], [10.504, 6.318, 8.97], [2.046, 0.183, 10.308], [3.058, 1.727, 5.68], [6.959, 3.641, 0.181], [2.425, 9.983, 7.288], [8.69, 6.372, 7.257], [4.547, 10.401, 8.84], [2.539, 5.312, 1.672], [8.934, 7.257, 3.273], [9.564, 3.453, 7.229], [1.858, 2.047, 8.647], [5.251, 4.857, 1.772], [0.944, 7.053, 6.26], [4.516, 2.206, 7.846], [0.284, 9.111, 8.193], [2.314, 4.52, 9.78], [10.235, 0.825, 9.318], [7.019, 9.587, 4.035], [8.351, 1.31, 6.294], [4.862, 2.266, 0.027], [2.599, 7.993, 1.154], [6.969, 7.045, 1.268], [8.465, 2.012, 1.231], [6.291, 0.476, 1.218], [7.699, 1.726, 3.486], [8.098, 5.069, 5.163], [8.058, 4.348, 2.374], [1.5, 9.973, 3.303], [3.246, 6.903, 4.015], [5.827, 1.103, 5.788], [8.549, 5.648, 10.467], [3.851, 10.013, 4.89], [0.176, 0.978, 6.912], [6.459, 3.527, 6.624], [8.954, 8.691, 5.575], [8.374, 9.309, 1.783], [7.765, 1.556, 8.997], [5.322, 7.875, 3.054], [10.605, 0.595, 1.214], [1.41, 2.104, 3.589], [2.457, 7.6, 8.983], [4.149, 4.701, 6.495]], "Ti": [[1.796, 8.169, 7.438], [9.413, 4.903, 8.733], [8.804, 9.165, 3.779], [1.151, 0.281, 8.304], [9.274, 1.743, 7.833], [9.586, 1.642, 2.827], [9.042, 4.046, 0.914]], "Y": [[1.384, 6.449, 10.609], [6.812, 5.856, 3.364], [9.785, 6.45, 5.195], [0.847, 2.669, 5.677], [4.638, 8.129, 8.927], [8.59, 0.113, 10.65]], "Zr": [[3.818, 4.07, 0.468], [6.77, 5.574, 6.87], [4.249, 0.328, 6.848], [6.366, 9.191, 1.878], [2.522, 5.687, 5.51], [0.851, 2.077, 0.009], [6.226, 2.857, 8.875], [2.959, 0.7, 3.637], [6.447, 2.56, 2.072], [3.082, 3.706, 8.103], [7.255, 10.232, 6.08], [4.597, 8.157, 5.054], [7.899, 2.995, 5.1], [9.116, 7.252, 1.098], [3.914, 6.86, 1.944], [9.157, 8.19, 8.202], [4.32, 0.309, 0.086], [1.447, 9.703, 1.402], [6.415, 5.65, 10.359], [4.659, 3.056, 5.156], [1.369, 4.044, 2.793]]}}, "structure_relaxed_by_dft": {"cubic_cell_side_angstrom": 10.672, "positions_angstrom": {"O": [[8.076, 9.809, 7.85], [4.613, 1.938, 3.227], [10.057, 3.537, 9.832], [5.549, 9.252, 6.698], [4.444, 6.417, 10.651], [6.253, 6.758, 8.552], [6.192, 3.735, 4.003], [0.721, 5.103, 4.392], [3.079, 4.113, 4.214], [8.565, 8.446, 10.044], [3.46, 7.439, 6.604], [5.131, 8.979, 0.343], [2.38, 2.759, 1.132], [1.643, 4.328, 6.866], [10.55, 3.086, 1.7], [4.876, 4.365, 9.298], [9.763, 2.855, 4.303], [7.471, 4.52, 8.613], [3.362, 10.607, 1.774], [10.432, 5.546, 1.358], [0.129, 8.25, 0.749], [9.693, 0.066, 3.751], [6.073, 6.74, 5.354], [10.495, 6.323, 8.961], [1.987, 0.164, 10.237], [3.053, 1.735, 5.688], [7.01, 3.642, 0.163], [2.429, 9.987, 7.301], [8.668, 6.361, 7.268], [4.568, 10.39, 8.863], [2.563, 5.341, 1.681], [8.949, 7.242, 3.282], [9.558, 3.445, 7.216], [1.846, 2.083, 8.673], [5.306, 4.811, 1.742], [0.939, 7.055, 6.248], [4.516, 2.196, 7.853], [0.289, 9.112, 8.195], [2.313, 4.539, 9.776], [10.222, 0.83, 9.327], [7.052, 9.567, 4.034], [8.362, 1.297, 6.27], [4.9, 2.274, 0.095], [2.579, 8.024, 1.125], [6.97, 7.05, 1.285], [8.455, 2.022, 1.218], [6.314, 0.432, 1.182], [7.691, 1.733, 3.472], [8.071, 5.058, 5.174], [8.067, 4.363, 2.375], [1.496, 9.924, 3.309], [3.268, 6.899, 4.001], [5.833, 1.095, 5.79], [8.552, 5.658, 10.453], [3.851, 10.022, 4.892], [0.193, 1.0, 6.947], [6.455, 3.504, 6.639], [8.972, 8.666, 5.59], [8.431, 9.304, 1.801], [7.764, 1.549, 8.989], [5.321, 7.893, 3.065], [10.6, 0.617, 1.221], [1.396, 2.105, 3.589], [2.443, 7.604, 8.972], [4.172, 4.716, 6.497]], "Ti": [[1.801, 8.172, 7.412], [9.395, 4.912, 8.712], [8.851, 9.157, 3.8], [1.162, 0.239, 8.374], [9.287, 1.721, 7.813], [9.582, 1.65, 2.83], [9.017, 4.026, 0.904]], "Y": [[1.388, 6.451, 10.593], [6.811, 5.854, 3.369], [9.779, 6.418, 5.201], [0.836, 2.676, 5.685], [4.616, 8.114, 8.953], [8.588, 0.115, 10.645]], "Zr": [[3.817, 4.075, 0.477], [6.726, 5.561, 6.862], [4.259, 0.331, 6.859], [6.421, 9.151, 1.891], [2.533, 5.696, 5.505], [0.835, 2.116, 10.654], [6.241, 2.848, 8.865], [2.928, 0.695, 3.645], [6.43, 2.586, 2.055], [3.076, 3.7, 8.107], [7.265, 10.225, 6.071], [4.607, 8.166, 5.054], [7.885, 2.984, 5.103], [9.13, 7.244, 1.104], [3.908, 6.922, 1.918], [9.154, 8.182, 8.2], [4.386, 0.297, 0.113], [1.405, 9.721, 1.39], [6.423, 5.643, 10.353], [4.645, 3.05, 5.145], [1.372, 4.057, 2.783]]}}, "run_times": ["melt and quench on the learned potential PET-MAD-S 1.6 (with VASP's single points, to correct its pressure), 6 runs (96 to 102 atoms): 7,544 to 10,258 s each on 4 vCPUs (AMD EPYC, Intel Xeon).", "r²SCAN+rVV10 relaxation in VASP, 6 runs (96 to 102 atoms): 639 to 1,005 s each on 16 vCPUs (AMD EPYC, Intel Xeon).", "r²SCAN response to a field in VASP, 4 runs (99 to 102 atoms): 1,280 to 2,288 s each on 16 vCPUs (AMD EPYC, Intel Xeon).", "r²SCAN+rVV10 force constants in VASP, 4 runs (99 to 102 atoms): 581 to 834 s each on 16 vCPUs (AMD EPYC, Intel Xeon).", "r²SCAN+rVV10 elastic constants in VASP, 6 runs (96 to 102 atoms): 996 to 1,522 s each on 16 vCPUs (AMD EPYC, Intel Xeon).", "HSE06 levels in VASP, 4 runs (99 to 102 atoms): 275 to 363 s each on 16 vCPUs (AMD EPYC, Intel Xeon).", "r²SCAN optical spectrum in VASP, 4 runs (99 to 102 atoms): 817 to 1,065 s each on 16 vCPUs (AMD EPYC)."]}